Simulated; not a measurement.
{"formula": "RbAgTiBr6", "space_group": "P312", "property": "refractive index and optical absorption", "method": {"name": "r²SCAN+rVV10 by independent particles, moved to HSE06's gap, without excitons, local fields, phonons or spin–orbit coupling", "program": "dft", "known_error": "In our tests on 54 crystals with direct gaps over 1.2 eV, it missed the refractive index measured below the gap by 3% on average, while Abbe numbers were about a quarter too high, and absorption near the edge was often only half the measured."}, "notes": ["The onsets share the error of HSE06's gap. In our tests on nine compounds of Cu with an early transition metal, HSE06 was usually too wide, by 0.3 eV on average, and in two such oxides of Ag it was within 0.25.", "Coordinates of k are in the reciprocal axes of the conventional cell.", "The remaining notes are on the crystal's structure and ground state.", "r²SCAN+rVV10 puts Cu's and Ag's filled d levels too high, so such a compound's gap is typically 1 to 2 eV too narrow, and can close."], "values": {"refractive_index_at_long_wavelengths": 2.04, "electronic_permittivity": 4.15, "refractive_index_at_589_nm": 2.71, "refractive_index_at_589_nm_by_polarisation": {"across c": 2.94, "along c": 2.18}, "birefringence_at_long_wavelengths": 0.121, "birefringence_at_589_nm": 0.762, "abbe_number": null, "onset_of_direct_absorption_at_1_per_μm_eV": 2.08, "onset_above_band_gap_eV": 0.04, "onset_of_direct_absorption_at_10_per_μm_eV": 2.18, "direct_absorption_at_589_nm_per_μm": 3.5, "efficiency_of_an_ideal_solar_cell_0.5_μm_thick_by_direct_absorption_percent": 15.5}, "structure": {"cell": {"a": 7.093, "c": 6.997}, "sites": [["Rb", "1a", 0, 0, 0], ["Ag", "1d", "1/3", "2/3", 0.5], ["Ti", "1f", "2/3", "1/3", 0.5], ["Br", "6l", 0.3924, 0.0336, 0.7109]], "relaxed_in": "r²SCAN+rVV10", "starting_structure": "a calculated one from the Alexandria database"}, "ground_state": {"method": "r²SCAN+rVV10", "program": "dft", "energy_above_hull_meV_per_atom": 77, "magnetic_order": "none"}, "notes_on_the_results": {"notes": ["Every transition is moved up by 0.97 eV, which makes the least direct gap 2.08 eV, as in HSE06. The band gap in HSE06 is 2.04 eV, and without phonons nothing is absorbed between the two.", "The transition across r²SCAN+rVV10's least direct gap, at a point near k = (0, 0, 0.13), is weak: its Kane energy 2|p|²/m is 0.09 eV, as a mean over polarisations (0.13 across c and 0.00 along c). No transition at that point up to 3.0 eV higher has a mean Kane energy of 1 eV.", "Some polarisation reaches 1 per μm at 2.08 eV, and at 2.18 eV all of them do, a spread of 0.10 eV. By axis, it is first reached at 2.08 eV across c and 2.18 eV along c.", "Up to 9 eV, the mean ε₂, smoothed by 0.1 eV, has 6 peaks, of which the lowest in energy and the most prominent are 3.6 at 2.3 eV, 3.6 at 3.4 eV, 3.1 at 5.3 eV and 4.0 at 7.2 eV.", "Light of 589 nm lies above the direct gap, so the index there is the real part of a complex one, which we haven't tested and which can change fast with the wavelength. The mean index doesn't rise from 656 nm to 486, where it is 2.31 and 1.65, so it has no Abbe number.", "Sunlight (AM1.5G) offers 13.8 mA/cm² above the band gap of 2.04 eV, of which a film 500 nm thick on a mirror, with no reflection at its front, absorbs 9.8. With only the radiative loss of a perfect absorber with that gap, a film's efficiency would be 15.5%.", "The remaining notes are on the crystal's structure and ground state.", "The crystal's relaxation began in space group C2 with 9 atoms in the primitive cell, and ended within 0.03 Å of the higher symmetry of space group P312."]}, "run_times": {"this_property": ["HSE06 single point with band energies (9 atoms, 4×4×4 k-mesh, bands at 5 k-points): 36 s on 16 vCPUs (Intel Xeon).", "r²SCAN+rVV10 single point with independent-particle optics (9 atoms, 60 k-points, 30-point k-mesh for the optics, 99 bands, k·p interpolation between the k-points): 86 s on 4 vCPUs (Intel Xeon).", "r²SCAN+rVV10 single point with independent-particle optics (9 atoms, 60 k-points, 1 k-point for the optics, 21 empty bands): 59 s on 4 vCPUs (Intel Xeon).", "Together these used 19 vCPU-minutes."]}}